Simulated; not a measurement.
{"formula": "Hf", "space_group": "P6_3/mmc", "property": "dilute substitutional solute", "of": {"solute": "Si"}, "method": {"name": "r²SCAN supercell, relaxed in a fixed cell and corrected for its strain", "program": "dft", "known_error": "In pure non-magnetic metals, plain r²SCAN missed 22 measured heats of solution by 0.13 eV on average and up to 0.5, 32 changes of volume by 0.6 Å³ and up to 3.8, with transition metals' the worst, and 18 bindings with a vacancy by 0.07 eV and up to 0.2, and all three heats at saturation were 0.3 to 0.7 eV too high."}, "notes": ["One atom of Si took the place of one of Hf in a supercell of 48 atoms that repeats every 10.1 Å, and the atoms were relaxed in the fixed cell.", "No site between the atoms was calculated. Each relaxation kept its starting symmetry, so a lower form with less would have been missed. Zero-point motion and the entropy of vibrations are left out.", "The values leave out spin–orbit coupling."], "caution": "The crystal's structure or ground state is in some doubt; see the notes after the results.", "structure": {"cell": {"a": 3.198, "c": 5.047}, "sites": [["Hf", "2c", "1/3", "2/3", 0.25]], "relaxed_in": "r²SCAN", "starting_structure": "a measured one from the Crystallography Open Database"}, "values": {"replaces": "Hf", "heat_of_solution_from_its_element_eV": -0.6, "heat_of_solution_at_saturation_eV": 1.77, "change_of_volume_Å3_per_solute_atom": -12.0}, "ground_state": {"method": "r²SCAN", "program": "dft", "energy_above_hull_meV_per_atom": 0, "magnetic_order": "none"}, "notes_on_the_results": {"notes": ["Its heat of solution is −0.60 eV, counted from Si (space group Fd-3m), so dissolving it gives off heat. At saturation the heat is 1.77 eV, with a chemical potential, counted from the element at 0 K, of −2.37 eV for Si, in equilibrium with solid Hf₂Si from the Materials Project. The higher that is, the less dissolves.", "Relaxing moves the nearest atoms: 12 Hf by 0.07 Å inwards on average. By the cell's stress and the host's bulk modulus, each atom of Si would shrink the crystal by 12.0 Å³, or 54% of a mean atom's volume. For the fixed cell's strain, 0.03 eV has been taken off its energy there. No moment was put on the solute.", "The remaining notes are on the crystal's structure and ground state.", "Learned potentials relaxed some other structures of this formula and put them higher, and DFT didn't calculate them, so one may still be lower."]}, "run_times": {"this_property": ["Choice of a supercell: 3 s on 16 vCPUs (Intel Xeon).", "r²SCAN single point, 3 runs (2 atoms, 3,888 k-points): 6 to 7 s each on 4 vCPUs (AMD EPYC), summing to 20 s.", "r²SCAN single point (48 atoms, 162 k-points): 2.9 min on 16 vCPUs (AMD EPYC).", "r²SCAN relaxation in a fixed cell, 2 runs (48 atoms, 3×3×3 k-mesh): 99 s (4 steps) and 1.9 min (6 steps) on 16 vCPUs (AMD EPYC).", "Together these used 1.7 vCPU-hours.", "Its runs, timed or not, include those on the perfect crystal, but not any shared ones behind its elements' energies and its competing phases."]}}